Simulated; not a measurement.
{"formula": "MgAg3", "space_group": "Pm-3m", "property": "relaxed structure and formation energy", "method": {"name": "r²SCAN", "program": "dft", "known_error": "On alloys and other crystals with few anions or none in our tests, it missed measured formation enthalpies by 0.05 eV per atom and volumes by 1.5% on average."}, "notes": ["A learned potential took the relaxation's first steps, and DFT finished it. No distortion of lower symmetry was looked for, except any that an order of spins or orbitals brings, so the crystal may be unstable against one.", "The hull is built from a list of measured and predicted phases of these elements, in the same method. Most of those were relaxed by a learned potential and then loosely by DFT, which in a few left the potential's cell as it was.", "In our tests the cohesive energies of 22 transition metals missed by 0.4 eV per atom on average, and a compound carries its elements' errors in proportion.", "The states at the Fermi level are averaged over about 0.1 eV.", "The formation energy is relative to hcp Mg and fcc Ag."], "structure": {"cell": {"a": 4.118}, "sites": [["Mg", "1a", 0, 0, 0], ["Ag", "3c", 0, 0.5, 0.5]], "relaxed_in": "r²SCAN", "before_relaxation": {"source": "a calculated one from the Materials Project", "space_group": "Pm-3m", "cell": {"a": 4.118}, "sites": [["Mg", "1a", 0, 0, 0], ["Ag", "3c", 0, 0.5, 0.5]]}}, "values": {"formation_energy_eV_per_atom": -0.125, "energy_above_hull_meV_per_atom": 5, "cohesive_energy_eV_per_atom": 2.7, "band_gap_eV": 0.0, "states_at_fermi_level_per_eV_per_atom": 0.28, "unenhanced_sommerfeld_coefficient_mJ_per_K2_per_mol_of_atoms": 0.66, "density_g_per_cm3": 8.27, "volume_Å3_per_atom": 17.46, "magnetic_order": "none", "dimensions_of_bonding": 3, "is_polar": false, "nearest_neighbours_Å": {"Mg–Ag": 2.91}, "neighbours": {"Mg": "12 Ag at 2.91 Å [cuboctahedron]", "Ag": "4 Mg at 2.91 Å and 8 Ag at 2.91 Å [cuboctahedron]"}, "lowest_mixture_of_other_formulas": [{"formula": "Mg3Ag8", "space_group": "C2/m", "share_of_atoms": 0.733, "formation_energy_eV_per_atom": -0.133, "structure_is_from": "Alexandria"}, {"formula": "Mg3Ag13", "space_group": "P4mm", "share_of_atoms": 0.267, "formation_energy_eV_per_atom": -0.098, "structure_is_by_analogy": true}], "energy_above_that_mixture_meV_per_atom": -1}, "measured": ["Measured: volume 17.34 Å³/atom (diffraction)."], "notes_on_the_results": {"notes": ["The crystal lies 5 meV per atom above another structure of this formula, one built by analogy with a form of MgAu₃, in space group Cmcm. That structure has a formation energy of −0.130 eV per atom and 17.4 Å³ per atom, and is listed with 32 atoms in its primitive cell. On its own mesh of k-points, that structure's gap is zero in r²SCAN.", "The relaxed crystal is itself among the listed phases, one from the Materials Project, and the Materials Project or the COD lists a sample in its space group.", "No lower state came from starting with parallel spins."]}, "run_times": {"relaxation_and_ground_state": ["r²SCAN single point, 4 runs (4 atoms): from 1 s (500 k-points, light settings) to 5 s (500 k-points, spin-polarised, light settings) on 4 vCPUs (AMD EPYC), summing to 14 s.", "r²SCAN relaxation, 2 runs (4 atoms, 4 steps): 6 s (9×9×9 k-mesh) and 18 s (3,456 k-points) on 4 vCPUs (AMD EPYC).", "r²SCAN single point with band energies (4 atoms, 686 k-points, bands at 118 k-points): 5 s on 4 vCPUs (AMD EPYC).", "Together these used 2.9 vCPU-minutes."]}}